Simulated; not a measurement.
{"formula": "Co2SiO4", "space_group": "Pnma", "property": "relaxed structure and ground state", "method": {"name": "MS2", "program": "VASP 6.6.1", "in_general": "The crystal is relaxed with density functional theory in VASP, a plane-wave PAW code, using MS2, a meta-GGA functional, with spin. DFT starts from a learned potential's guess (PET-MAD or PET-OMat) where that lies near the starting structure, and from the starting structure too where the guess goes far. A few collinear magnetic orders are tried wherever a moment survives, and the relaxation keeps the starting symmetry unless such an order lowers it. All this is at 0 K, for perfectly ordered crystals, without zero-point energy, spin–orbit coupling, a Hubbard U or long-range dispersion forces. VASP gives the energies, forces and stresses, and our own optimiser moves the atoms and the cell, with the stress corrected for the finite cutoff. In our tests, runs on one structure settled in states up to 0.17 eV per atom apart, and volumes were up to 8% too small."}, "structure": {"cell": {"a": 10.248, "b": 5.983, "c": 4.785}, "sites": [["Co", "4a", 0, 0, 0], ["Co", "4c", 0.2253, 0.25, 0.4925], ["Si", "4c", 0.4059, 0.25, 0.9268], ["O", "4c", 0.0536, 0.25, 0.714], ["O", "4c", 0.4071, 0.25, 0.2669], ["O", "8d", 0.1633, 0.5322, 0.2793]], "relaxed_in": "MS2", "starting_structure": "a measured one from the Crystallography Open Database", "before_relaxation": {"space_group": "Pnma", "cell": {"a": 10.3, "b": 6.003, "c": 4.782}, "sites": [["Co", "4a", 0, 0, 0], ["Co", "4c", 0.2235, 0.25, 0.4914], ["Si", "4c", 0.4051, 0.25, 0.9282], ["O", "4c", 0.0513, 0.25, 0.7156], ["O", "4c", 0.408, 0.25, 0.2671], ["O", "8d", 0.1642, 0.5336, 0.2817]]}}, "values": {"volume_Å3_per_atom": 10.48, "density_g_per_cm3": 4.75, "formation_energy_eV_per_atom": -1.795, "band_gap_eV": 1.59, "least_direct_gap_eV": 1.72, "magnetic_order": "ferrimagnetic", "net_spin_moment_μB_per_formula_unit": 0.0, "largest_atomic_spin_moment_μB": 2.55}, "measured": ["Measured at 300 K: a = 10.300 Å, b = 6.003 Å and c = 4.782 Å (Sazonov et al., Acta Crystallographica B, 2008; COD 2104226). The relaxed volume is 0.8% smaller. In the measured cell, the relaxed fractional coordinates put every atom within 0.03 Å of its measured place."], "notes_on_the_results": {"notes": ["Relaxed Co₂SiO₄: space group Pnma, 28 atoms in the primitive cell, 10.48 Å³ per atom, 4.75 g/cm³", "Neighbours: Co1 has 6 O (2 at 2.09, 2 at 2.10 and 2 at 2.15 Å) [CoO₆ octahedron, angles 75 to 105°]. Co2 has 6 O at 2.05 to 2.21 Å [CoO₆ octahedron, angles 72 to 109°]. Si has 4 O (1 at 1.63, 2 at 1.64 and 1 at 1.66 Å) [SiO₄ tetrahedron, angles 103 to 116°]. O1 has 1 Si at 1.66 Å and 3 Co (1 at 2.05 and 2 at 2.10 Å). O2 has 1 Si at 1.63 Å and 3 Co (2 at 2.09 and 1 at 2.15 Å). O3 has 1 Si at 1.64 Å and 3 Co (1 at 2.07, 1 at 2.15 and 1 at 2.21 Å). The shortest Co–Si distance is 2.71 Å, Co–Co 2.99 Å and Si–Si 3.63 Å.", "Formation energy: −1.795 eV per atom, from ferromagnetic fcc Co (space group Fm-3m, not its usual form), Si (space group Fd-3m) and O₂ molecules.", "Magnetism: ferrimagnetic, with no net moment. Its opposed Co moments are equal, as in an antiferromagnet, and it counts as ferrimagnetic only because no symmetry relates their sites. Spins are opposed in half of the Co1–Co1 pairs at 2.99 Å and in half of the Co1–Co2 pairs at 3.19 Å. The moments within atomic spheres, whose radii are about 0.4 of each atom's shortest bond and so grow with it, are Co1 2.53 and −2.53; Co2 2.54 and −2.54; O1 0.04 and −0.03; O2 0.10, 0.05 and −0.03; O3 0.04, −0.03 and −0.09 μB.", "This is the lowest state found from 31 collinear starts. On the structure relaxed from parallel spins, rougher runs with fewer k-points give the states these energies in meV per Co, by the share of pairs that are opposed: this order (half of Co1–Co1 at 2.98 Å, half of Co1–Co2 at 3.16 Å and 3/4 at 3.67 Å), −30; half of Co1–Co1 at 2.98 Å, half of Co1–Co2 at 3.16 Å and half at 3.67 Å, −27; half of Co1–Co1 at 2.98 Å, 1/4 of Co1–Co2 at 3.16 Å and 3/4 at 3.67 Å, −27; all of Co1–Co1 at 2.98 Å, half of Co1–Co2 at 3.16 Å and half at 3.67 Å, −27; parallel, 0. With each relaxed and with the full k-points, this state lies 35 meV per Co below parallel spins. The list leaves out further states, from −26 up.", "This order strains the crystal by up to 0.2% and shifts atoms by up to 0.03 Å, which is averaged out in the structure above. Before that averaging, 3/4 of Co2 has 6 O at 2.05 to 2.22 Å and 1/4 has 6 O at 2.05 to 2.24 Å; 1/4 of Co1 has 6 O (1 at 2.09, 3 at 2.10 and 2 at 2.16 Å), 1/4 has 6 O at 2.09 to 2.16 Å and half has 6 O at 2.09 to 2.15 Å.", "Band gap (MS2): 1.59 eV, from the top of the valence bands at Γ in the spin of the positive moments to the bottom of the conduction bands at the zone-boundary point k = (0.5, 0, 0.5) in the other. The least direct gap within one spin is 1.72 eV, at Γ. Here k is in the reciprocal axes of the conventional cell."]}, "run_times": {"this_calculation": ["The learned potential PET-OMat, first guess at the structure, which DFT may not use (28 atoms): 12 s on 4 vCPUs (Intel Xeon).", "VASP, MS2 single point, 6 runs (28 atoms, 18 k-points, light settings): from 8.9 min to 61 min (spin-polarised) on 4 vCPUs (Intel Xeon), summing to 2.5 h.", "VASP, MS2 single point, 30 runs (spin-polarised): from 5.8 min (28 atoms, 18 k-points, light settings) to 2.9 h (56 atoms, 36 k-points) on 16 vCPUs, summing to 13 h.", "The learned potential PET-OMat, finite-difference Hessian to precondition DFT's relaxation, 7 runs: from 11 s (28 atoms) to 34 s (56 atoms) on 4 vCPUs (AMD EPYC), summing to 2.8 min.", "VASP, MS2 relaxation, 6 runs (28 atoms, 18 k-points, spin-polarised): from 27 min (4 steps) to 68 min (3 steps) on 16 vCPUs, summing to 4.7 h.", "VASP, MS2 relaxation (56 atoms, 9 k-points, spin-polarised, 4 steps): 2.0 h on 32 vCPUs (Intel Xeon).", "VASP, MS2 single point with band energies, 2 runs (28 atoms, 80 k-points, spin-polarised): 86 min (bands at 176 k-points) and 90 min (bands at 169 k-points) on 32 vCPUs (AMD EPYC).", "Together these used 457 vCPU-hours."]}}